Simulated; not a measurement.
{"film": "amorphous In–Ga–Zn oxide (In:Ga:Zn = 1:3:2)", "defect": "an oxygen vacancy", "method": "Plane-wave PAW DFT in VASP 6.6.1, with the potentials In_d, Ga_d_GW, Zn, O and H, at 450 eV, in a periodic amorphous cell of about 72 metal atoms, made self-consistent at the one k-point (¼, ¼, ¼). Each run begins with a rough one in PBEsol, which in a charged cell gives a BRMIX warning, as it starts from neutral atoms. Every run is a single point at a structure that r²SCAN relaxed in our DFT code, in a cell that a learned potential had quenched. A defect's structure is a minimum from a search about one site. It needn't be the lowest there, nor its charge the stable one. The cell has one defect for about 100 O, and a uniform background cancels any charge. Its O are matched to the perfect film's by the least movement, which also names any vacant site, and a distance from the defect is from the nearest of that site and its H. r²SCAN and LAK are meta-GGAs, and HSE06 is a screened hybrid. A shift is a core electron's binding energy, as XPS sees it, less its element's mean in the perfect cell. An initial-state shift has no hole, and is that of the depth of r²SCAN's 1s level, for the metals too. A shift with the hole comes from the cost in total energy of taking an electron from one atom's O 1s, In 3d, Ga 2p or Zn 2p shell and out of the cell, while the valence electrons relax, without spin, and the atoms and the other core electrons are held. That cost less the 1s level's depth is set against its mean over eight O, or two atoms of that metal, drawn at random from the perfect cell, and the difference is added to the initial-state shift. A defect's cell is aligned with the perfect one on the levels of the half of the atoms that lie furthest from the defect. The atoms described are any hydroxyl's O, the nearest metal to any H on metal and, where electrons are trapped, the nearby metal or pair of metals whose spheres gain most s electrons in r²SCAN. Beside an H, those must also match the metals that hold the electrons in our DFT code. If that leaves no O or no metal, the most changed one is added, which is that within 4 Å whose 1s level the defect moves most, up or down. In, Ga and Zn count as bonded to O within 2.65, 2.35 and 2.5 Å, and to H within 2.45, 2.2 and 2.25, and H to O within 1.3.", "film's_making": "The film is modelled by 8 cubic, periodic and stoichiometric cells of 168 atoms, with no surface and no hydrogen of their own. A learned potential cooled each from a melt, at 10 K/ps from 1,900 to 700 K, at no pressure. r²SCAN relaxed the cells to zero pressure, though a cube keeps a shear stress of about 1 GPa, and aged them: it put a vacancy (neutral, and +2) or a proton at each O, or a hydride beside each metal atom, relaxed, undid that and relaxed again, and kept any form that was over 0.04 eV lower with no O–O or metal–metal bond. A wider search can still find lower ones. A sputtered or ALD film isn't made so, and its structure may differ.", "known_errors": "An initial-state shift can have the wrong sign beside a defect: in our first 450 or so defects, r²SCAN's hole added 0.4 to 1.0 eV at a hydroxyl, and took 0.3 to 1.0 eV from a metal with trapped electrons, 0.2 ± 0.1 from a hydride's metal and 0.1 ± 0.2 from an O beside a vacancy. Beside a charged defect that was alone, with no free carriers, the shifts would be roughly 0.2 eV higher for each positive charge and lower for each negative one, which can be 100% of them, and that isn't added. The few drawn atoms leave the zero of the shifts with a hole unsure by about 0.04 eV, or 8% of a shift of 0.5 eV. In five defects' cells, a cutoff of 600 eV or four k-points moved r²SCAN's shifts by at most 0.01 eV, or 2% of their mean size. Between gases, such shifts were within about 5% of those of PySCF with all electrons, though each metal had only two or three gases. No larger cell was tried, and no second code has repeated a film.", "lab_check": "Against hydroxyls' measured O 1s shifts in eight crystalline hydroxides and oxyhydroxides, r²SCAN's were 14% (0.16 eV) off on average, mostly too small, which passes our bar of 25%. LAK's and HSE06's were 12% off. In amorphous InGaZnO₄, ZnGa₂O₄ and ZnAl₂O₄, seven separations of O 1s from a metal's line, less the same in that metal's own oxide, were 92% (0.23 eV) off in r²SCAN, which misses that bar, though the sources themselves scatter by 0.1 to 0.3 eV. The shifts of metal–metal bonds in GaSe and InSe had the right sign and were 33% too small, but are too few for a test. No shift at a vacancy or a hydride was checked.", "series": "XPS shifts: oxygen vacancies in amorphous In–Ga–Zn oxide (In:Ga:Zn = 1:3:2)", "cell": {"name": "cell 7, site 104", "atoms_with_no_defect": "In12 Ga36 Zn24 O96", "side_Å": 12.93, "film's_density_g/cm³": 5.48}, "charge": "0", "metals_about_the_vacant_site_in_the_perfect_film": "Ga2Zn", "atoms_within_4_Å_of_the_defect_or_described_below,_by_their_numbers_in_this_cell,_xyz_in_Å": "the vacant site: 0.00 0.00 0.00; Ga 32: 1.45 -0.73 0.48; Ga 37: 0.82 0.82 -1.23; O 91: 1.85 0.05 2.07; O 76: -0.49 1.89 -2.00; Zn 56: -2.53 -0.34 1.18; O 72: 1.13 -2.56 0.68; O 161: -2.96 0.61 -0.41; O 103: -1.63 0.77 2.50; O 166: 1.40 -0.05 -2.80; O 121: 2.33 1.93 -0.85; Ga 13: -2.20 2.05 -1.22; Ga 42: -1.05 2.42 1.90; O 137: 3.21 -0.71 -0.33; O 108: 0.72 2.81 2.07; O 128: -1.73 3.11 0.27; O 116: -2.67 -2.18 1.48; Zn 66: 2.42 1.98 2.09; Ga 43: 0.66 -3.64 -0.76; Zn 53: 2.72 -1.30 -2.30; O 96: -1.15 -3.59 -0.85", "atoms": [{"line": "O 1s of atom 161", "is": "the most changed O within 4 Å", "neighbours_(and_how_many_O_each_metal_has)": "Ga at 1.82 Å (4 O), Zn at 1.90 Å (4 O), In at 2.18 Å (5 O)", "from_the_defect_Å": 3.05, "in_the_perfect_film": "Ga at 1.83 Å (4 O), Zn at 1.97 Å (4 O), In at 2.08 Å (4 O)", "moved_from_there_Å": 0.18, "initial-state_shift_in_r²SCAN_eV": -0.3, "of_which_the_change_from_the_perfect_film_eV": -0.24, "shift_with_the_hole_eV": {"r²SCAN": -0.31, "LAK": -0.32, "HSE06": -0.32}}, {"line": "Ga 2p of atom 37", "is": "a metal with a share of the trapped electrons", "neighbours": "O at 1.87, 1.88 and 1.92 Å; nearest metal Ga at 2.39 Å", "from_the_defect_Å": 1.69, "in_the_perfect_film": "O at 1.84, 1.84, 1.84 and 1.85 Å; nearest metal Ga at 2.85 Å", "moved_from_there_Å": 0.19, "s_electrons_gained_in_r²SCAN": 0.1, "initial-state_shift_in_r²SCAN_eV": 0.21, "of_which_the_change_from_the_perfect_film_eV": 0.17, "shift_with_the_hole_eV": {"r²SCAN": -0.17, "LAK": -0.18, "HSE06": -0.21}}, {"line": "Ga 2p of atom 32", "is": "a metal with a share of the trapped electrons", "neighbours": "O at 1.83, 1.86 and 1.94 Å; nearest metal Ga at 2.39 Å", "from_the_defect_Å": 1.69, "in_the_perfect_film": "O at 1.80, 1.83, 1.84 and 1.85 Å; nearest metal Ga at 2.85 Å", "moved_from_there_Å": 0.3, "s_electrons_gained_in_r²SCAN": 0.08, "initial-state_shift_in_r²SCAN_eV": 0.11, "of_which_the_change_from_the_perfect_film_eV": 0.29, "shift_with_the_hole_eV": {"r²SCAN": -0.3, "LAK": -0.32, "HSE06": -0.33}}], "other_atoms_within_4_Å": {"columns": "the atom (and its neighbours), its distance from the defect in Å, its initial-state shift in r²SCAN, and the change in that from the perfect film, in eV", "rows": ["O 91 (InGaZn) 2.78 -0.04 0.02", "O 76 (Ga3) 2.80 0.60 0.06", "Zn 56 (4 O) 2.81 0.00 0.10", "O 72 (Ga2Zn) 2.87 0.46 0.01", "O 103 (Ga2Zn) 3.08 0.49 0.21", "O 166 (Ga2Zn) 3.13 0.01 -0.05", "O 121 (Ga3) 3.14 0.06 0.08", "Ga 13 (4 O) 3.24 -0.17 -0.12", "Ga 42 (4 O) 3.25 -0.19 0.07", "O 137 (InGa2Zn, was Ga2Zn) 3.31 0.04 0.20", "O 108 (InGaZn) 3.56 -0.75 0.06", "O 128 (Ga3) 3.57 0.44 -0.01", "O 116 (GaZn2) 3.75 -0.34 -0.11", "Zn 66 (4 O) 3.76 -0.32 0.12", "Ga 43 (4 O) 3.77 0.17 0.01", "Zn 53 (4 O) 3.79 0.64 0.29", "O 96 (Ga2Zn) 3.86 -0.27 0.01"]}, "initial-state_shifts_in_r²SCAN_of_the_cell's_95_O": {"mean_change_from_the_perfect_film_of_the_12_within_4_Å_eV": 0.02, "greatest_eV": {"here": 0.87, "at_the_same_sites_in_the_perfect_film": 0.91}, "number_over_+0.8_eV": {"here": 3, "at_the_same_sites_in_the_perfect_film": 1}}, "mean_seconds_for_one_hole_on_16_vCPUs,_with_the_last_two_starting_from_r²SCAN's_orbitals": {"the start in PBEsol": 299, "r²SCAN": 500, "LAK": 449, "HSE06": 2751}, "run_times": ["r²SCAN ground state, with core levels and field gradients, in VASP, 2 runs (167 to 168 atoms): 725 to 778 s each on 16 vCPUs (AMD EPYC, Intel Xeon).", "single points with a core hole in r²SCAN, then LAK, then HSE06, in VASP, 3 runs (167 atoms): 3,276 to 4,565 s each on 16 vCPUs (AMD EPYC, Intel Xeon).", "LAK ground state, with core levels and field gradients, in VASP (167 atoms): 773 s on 16 vCPUs (Intel Xeon).", "HSE06 ground state, with core levels and field gradients, in VASP (167 atoms): 3,667 s on 16 vCPUs (Intel Xeon)."]}